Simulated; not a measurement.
{"formula": "CaU3P4", "space_group": "Cmmm", "property": "magnetic ground state among collinear orders", "method": {"name": "r²SCAN", "program": "dft", "known_error": "On compounds of Ce, Yb and the actinides in our tests, it told rightly whether a magnet has a net moment or is an antiferromagnet in 29 of 41, and gave moments to 30 of 43 that have no magnetic order. Its competing phases and elements may have used any of our builds. Put on one zero, their energies agreed within 0.13 meV per atom in nine of ten, but about one magnetic run in fifty ended in another state."}, "notes": ["The moments are spins alone, and a site's is that within a sphere whose radius is about 0.4 of its atom's shortest bond.", "A label such as U1 counts that element's sites, in the structure's order.", "The values with spin–orbit coupling rest on a further run, with no atom moved and the spins started along c. All the others leave it out. A small change in an actinide's spin doesn't show that the coupling matters little.", "The polarisation is averaged over about 0.1 eV.", "A partly filled 5f shell has several states in r²SCAN, and a calculation can end in one that is up to 0.1 eV per atom above the lowest, with another gap and another ranking of the magnetic orders. In our tests, r²SCAN's volumes for metals with moments on uranium ran from 4% too small to 7% too large.", "The moments on uranium are the spins alone, without the orbital moment, which opposes the spin and is usually as large or larger. The real moments on uranium, and their order, may be quite different, and in many such metals they vanish.", "DFT can miss strong correlation in the 5f bands of uranium, so the real states at the Fermi level may be quite different.", "r²SCAN can give a metal moments that are too large, or that the real one lacks, and can choose the wrong order."], "caution": "Some of these results are doubtful; see the notes after them.", "values": {"magnetic_order": "ferromagnetic", "kind_of_order_is_decided_in_this_method": true, "net_moment_μB_per_formula_unit": 7.55, "magnetisation_T": 0.47, "site_moments_μB": {"U1": 2.11, "U2": 2.24, "P1": -0.09, "P2": -0.09}, "spin_polarisation_at_fermi_level_percent": 76, "with_spin_orbit": {"sizes_of_spin_moments_μB": {"U": {"from": 1.95, "to": 2.07}}, "net_spin_moment_μB_per_formula_unit": 7.08}, "without_it_on_the_same_k_points": {"sizes_of_spin_moments_μB": {"U": {"from": 2.12, "to": 2.25}}, "net_spin_moment_μB_per_formula_unit": 7.62}, "list_of_orders": [{"order": "parallel spins", "energy_meV_per_magnetic_atom": 0}, {"order": "spins opposed in none of the U1–U1 pairs at 4.00 Å, 1/4 of the U1–U2 pairs at 4.06 Å and half of the U2–U2 pairs at 4.12 Å", "energy_meV_per_magnetic_atom": 17.5}, {"order": "spins opposed in none of the U1–U1 pairs at 4.00 Å, half of the U1–U2 pairs at 4.06 Å and none of the U2–U2 pairs at 4.12 Å", "energy_meV_per_magnetic_atom": 25}, {"order": "spins opposed in all of the U1–U1 pairs at 4.00 Å, half of the U1–U2 pairs at 4.06 Å and none of the U2–U2 pairs at 4.12 Å", "energy_meV_per_magnetic_atom": 41}]}, "structure": {"cell": {"a": 8.218, "b": 11.495, "c": 3.988}, "sites": [["Ca", "2a", 0, 0, 0], ["U", "2b", 0.5, 0, 0], ["U", "4f", 0.25, 0.25, 0.5], ["P", "4h", 0.2601, 0, 0.5], ["P", "4i", 0, 0.2523, 0]], "relaxed_in": "r²SCAN", "starting_structure": "a calculated one from the Alexandria database"}, "ground_state": {"method": "r²SCAN", "program": "dft", "energy_above_hull_meV_per_atom": 2}, "notes_on_the_results": {"notes": ["By their coarse meshes of k-points, the list's energies can be several meV off.", "This is the lowest state found from 11 collinear starts. The list's distances and energies, per U, are from rougher runs with fewer k-points, on the structure relaxed from parallel spins. With the two compared states relaxed and with the full k-points, the best other state lies 16.0 meV per U higher. The list leaves out further states, from +39 up."]}}